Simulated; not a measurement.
{"material": "amorphous Al₇₀Ta₂₁La₉ oxide", "family": "amorphous high-κ oxides", "design": {"base": "Al", "second": "La", "second_percent": 9, "third": "Ta", "third_percent": 21, "fourth": null, "fourth_percent": 0, "nitrogen": 0}, "nominal_atomic_percent": {"Al": 25.83, "La": 3.32, "O": 63.1, "Ta": 7.75}, "method": "One cell of this glass, which learned potentials quenched from the melt and DFT then relaxed. One cell's values scatter about the glass's. Springs kept the hot anions from pairing. So fast a quench leaves more disorder than a real glass has, and the composition may really crystallise or unmix. VASP then calculated the cells in r²SCAN+rVV10 at one k-point, without spin. A cell counts as relaxed if no force is over 0.15 eV/Å. A learned potential proposes how the ions follow a strain or a field, and directions in which it slides are pinned. That can leave one cell's modulus a fifth too high. The moduli are Voigt's averages, an upper bound. Neighbours are counted within 1.32 times the cation's usual distance to its three nearest anions, and their means are over the cations. The mean bond length averages each kind of bond's median. The formation energy is from the elements' crystals and molecules, whose runs had their own cutoff and k-meshes, with no correction. The electrons' responses are plain r²SCAN's. The spectrum is of independent electrons on a finer mesh, with the empty bands raised by HSE06's shift. Tauc's line is fitted where α is 30,000 to 200,000 per cm, and no gap is given where it ends well below the cells' lowest transitions. The index is at 633 nm, from ε∞ in a finite field, with that spectrum's dispersion.", "check_against_measurements": {"summary": "Against measurements on dense films and bulk glasses of oxides and oxynitrides, this method's mean error, and its root-mean-square error in a change, were: density 1% low and 5% (45 cases); Young's modulus 18% low and 21% (29 cases); index 1% high and 3% (34 cases); dielectric constant κ 3% low and 37% (76 cases); Tauc gap 13% low and 23% (31 cases, and 1 with no value). Over amorphous materials of all sorts, they were 1% high and 2% for 50 bond lengths, and 1% high and 13% for 53 coordination numbers. No formation energy or thermal conductivity was compared.", "properties": {"density": {"bar": "met", "least_change_taken_as_resolved": "12%"}, "Young's modulus": {"bar": "missed, with an error in a change of 21% (23% among films), against a bar of 11% and 64% for predicting no change", "least_change_taken_as_resolved": "26%"}, "refractive index": {"bar": "missed, with an error in a change of 4.1% among films, against a bar of 3.5% and 19% for predicting no change", "least_change_taken_as_resolved": "7%"}, "dielectric constant κ": {"bar": "missed, with an error in a change of 37% (45% among films), against a bar of 15% and 90% for predicting no change", "least_change_taken_as_resolved": "57%"}, "Tauc gap": {"bar": "missed, with an error in a change of 23%, against a bar of 9% and 39% for predicting no change", "least_change_taken_as_resolved": "26%"}, "mean bond length": {"bar": "missed, with an error in a change of 2.7% among films, against a bar of 2% and 22% for predicting no change", "least_change_taken_as_resolved": "4%"}, "mean coordination number": {"bar": "missed, with an error in a change of 13% (15% among films), against a bar of 10% and 69% for predicting no change", "least_change_taken_as_resolved": "17%"}}}, "atoms_in_the_cell": {"Al": 25, "La": 3, "O": 62, "Ta": 8}, "density_g_per_cm3": 5.26, "youngs_modulus_gpa": 164.188, "mean_coordination": 5.361, "mean_bond_length_angstrom": 1.959, "formation_energy_ev_per_atom": -3.249, "static_dielectric_constant": 15.014, "refractive_index": 1.883, "tauc_gap_ev": 4.857, "bulk_modulus_gpa": 136.82, "shear_modulus_gpa": 63.149, "electronic_dielectric_constant": 3.454, "hse06_gap_between_levels_at_gamma_ev": 4.981, "failures": [], "structure_from_the_learned_potential": {"cubic_cell_side_angstrom": 10.376, "positions_angstrom": {"Al": [[1.011, 7.68, 9.13], [2.444, 8.675, 2.957], [2.425, 0.868, 5.134], [2.364, 4.972, 8.589], [5.454, 5.201, 8.789], [4.215, 1.588, 2.206], [4.272, 4.015, 3.685], [4.336, 8.391, 8.068], [0.502, 9.721, 1.231], [8.604, 1.621, 9.017], [2.485, 3.925, 5.744], [7.475, 9.859, 7.198], [9.744, 7.36, 6.448], [6.629, 7.147, 6.9], [10.056, 7.542, 3.582], [8.977, 8.979, 9.848], [3.583, 8.83, 0.198], [1.661, 8.716, 6.097], [8.208, 6.327, 9.779], [7.325, 1.158, 4.628], [9.603, 4.574, 4.222], [6.034, 6.962, 0.58], [4.359, 6.683, 2.593], [3.816, 3.843, 0.561], [1.791, 5.364, 2.673]], "La": [[7.083, 9.543, 2.217], [1.797, 1.126, 8.822], [7.503, 3.145, 1.597]], "O": [[7.589, 5.916, 8.156], [4.409, 7.46, 0.858], [5.277, 2.813, 2.88], [2.949, 1.473, 3.473], [2.804, 8.184, 9.125], [7.342, 7.922, 10.33], [10.111, 1.598, 7.897], [3.775, 4.923, 1.975], [5.242, 6.833, 8.093], [7.967, 2.971, 8.024], [10.066, 3.241, 3.103], [8.472, 10.158, 8.645], [0.662, 1.097, 1.442], [1.235, 4.191, 1.411], [1.332, 5.962, 9.656], [8.283, 7.576, 3.685], [8.998, 5.209, 0.537], [4.14, 3.378, 5.418], [6.441, 5.432, 10.274], [6.605, 2.41, 5.555], [5.02, 5.584, 3.97], [6.231, 10.161, 4.478], [7.816, 1.287, 2.978], [0.675, 1.189, 4.27], [1.657, 3.419, 9.174], [9.86, 4.732, 8.296], [4.399, 8.491, 3.34], [6.329, 0.988, 7.848], [4.709, 9.651, 9.433], [6.251, 6.839, 2.304], [7.919, 4.723, 3.552], [9.437, 3.242, 5.64], [9.533, 2.656, 10.233], [5.542, 3.88, 7.664], [0.569, 9.377, 9.842], [2.964, 2.398, 1.203], [9.061, 9.59, 1.123], [1.314, 0.053, 6.537], [5.834, 9.037, 7.077], [8.177, 8.146, 6.808], [5.123, 0.417, 1.249], [0.242, 8.141, 5.116], [8.497, 0.494, 5.881], [7.041, 5.541, 5.92], [4.128, 0.669, 5.847], [2.59, 6.906, 2.896], [4.047, 1.772, 8.458], [2.305, 4.147, 3.931], [0.626, 8.623, 2.599], [5.913, 7.59, 5.224], [7.294, 1.323, 10.277], [5.292, 2.878, 0.171], [0.181, 5.858, 3.34], [3.857, 4.892, 9.514], [3.428, 8.414, 6.534], [9.567, 7.392, 9.38], [0.806, 7.781, 7.391], [2.52, 9.529, 1.371], [2.552, 9.456, 4.563], [9.568, 5.692, 5.791], [2.393, 5.148, 6.9], [1.769, 2.384, 6.171]], "Ta": [[8.455, 4.479, 7.104], [0.121, 4.286, 10.142], [10.207, 1.499, 6.009], [1.268, 2.339, 2.606], [6.902, 6.233, 4.099], [5.181, 2.316, 6.737], [5.473, 1.139, 9.691], [4.708, 9.163, 5.151]]}}, "structure_relaxed_by_dft": {"cubic_cell_side_angstrom": 10.369, "positions_angstrom": {"Al": [[1.009, 7.675, 9.119], [2.456, 8.666, 2.952], [2.41, 0.874, 5.12], [2.387, 4.976, 8.586], [5.489, 5.212, 8.774], [4.219, 1.581, 2.206], [4.279, 4.018, 3.68], [4.317, 8.387, 8.059], [0.515, 9.706, 1.234], [8.63, 1.602, 9.026], [2.484, 3.937, 5.737], [7.467, 9.849, 7.196], [9.728, 7.337, 6.458], [6.608, 7.141, 6.888], [10.044, 7.54, 3.574], [8.97, 8.96, 9.846], [3.585, 8.837, 0.194], [1.65, 8.703, 6.088], [8.204, 6.311, 9.762], [7.326, 1.165, 4.63], [9.585, 4.557, 4.236], [6.035, 6.96, 0.579], [4.349, 6.67, 2.58], [3.867, 3.84, 0.562], [1.766, 5.356, 2.679]], "La": [[7.088, 9.539, 2.214], [1.811, 1.126, 8.846], [7.544, 3.152, 1.6]], "O": [[7.521, 5.902, 8.162], [4.413, 7.469, 0.852], [5.278, 2.81, 2.88], [2.945, 1.48, 3.463], [2.795, 8.189, 9.119], [7.333, 7.921, 10.308], [10.124, 1.569, 7.91], [3.806, 4.919, 1.966], [5.219, 6.838, 8.083], [7.966, 2.925, 8.03], [10.061, 3.241, 3.111], [8.466, 10.137, 8.642], [0.663, 1.092, 1.42], [1.236, 4.179, 1.416], [1.339, 5.96, 9.644], [8.275, 7.585, 3.651], [9.004, 5.237, 0.567], [4.14, 3.384, 5.415], [6.442, 5.419, 10.291], [6.612, 2.422, 5.554], [5.004, 5.598, 3.974], [6.21, 10.181, 4.473], [7.821, 1.289, 2.983], [0.675, 1.184, 4.263], [1.641, 3.432, 9.142], [9.762, 4.741, 8.323], [4.389, 8.48, 3.334], [6.326, 0.972, 7.832], [4.694, 9.659, 9.409], [6.236, 6.842, 2.303], [7.906, 4.712, 3.573], [9.398, 3.214, 5.637], [9.524, 2.661, 10.243], [5.584, 3.889, 7.653], [0.57, 9.365, 9.836], [2.988, 2.395, 1.178], [9.07, 9.558, 1.132], [1.324, 0.053, 6.533], [5.81, 9.035, 7.056], [8.159, 8.13, 6.811], [5.112, 0.405, 1.243], [0.226, 8.123, 5.116], [8.485, 0.483, 5.885], [6.991, 5.539, 5.924], [4.114, 0.685, 5.837], [2.58, 6.894, 2.869], [4.057, 1.789, 8.45], [2.322, 4.15, 3.922], [0.641, 8.613, 2.606], [5.923, 7.603, 5.203], [7.319, 1.283, 10.283], [5.335, 2.874, 0.171], [0.172, 5.849, 3.362], [3.884, 4.873, 9.498], [3.413, 8.407, 6.528], [9.558, 7.379, 9.359], [0.803, 7.77, 7.384], [2.517, 9.531, 1.367], [2.549, 9.454, 4.558], [9.522, 5.666, 5.81], [2.415, 5.165, 6.896], [1.76, 2.396, 6.148]], "Ta": [[8.367, 4.449, 7.085], [0.112, 4.308, 10.125], [10.202, 1.488, 6.016], [1.274, 2.336, 2.588], [6.888, 6.242, 4.088], [5.171, 2.32, 6.733], [5.501, 1.137, 9.69], [4.691, 9.174, 5.15]]}}, "run_times": ["melt and quench on the learned potential PET-MAD-S 1.6 (with VASP's single points, to correct its pressure), 6 runs (97 to 103 atoms): 3,765 to 4,231 s each on 4 vCPUs (Intel Xeon).", "r²SCAN+rVV10 relaxation in VASP, 6 runs (97 to 103 atoms): 319 to 1,975 s each on 16 vCPUs (AMD EPYC).", "r²SCAN response to a field in VASP, 4 runs (97 to 103 atoms): 877 to 3,168 s each on 16 vCPUs (AMD EPYC, Intel Xeon).", "r²SCAN+rVV10 force constants in VASP, 4 runs (97 to 103 atoms): 534 to 998 s each on 16 vCPUs (AMD EPYC, Intel Xeon).", "r²SCAN+rVV10 elastic constants in VASP, 6 runs (97 to 103 atoms): 874 to 1,215 s each on 16 vCPUs (AMD EPYC, Intel Xeon).", "HSE06 levels in VASP, 4 runs (97 to 103 atoms): 163 to 229 s each on 16 vCPUs (AMD EPYC).", "r²SCAN optical spectrum in VASP, 4 runs (97 to 103 atoms): 595 to 933 s each on 16 vCPUs (AMD EPYC, Intel Xeon)."]}